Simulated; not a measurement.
{"formula": "Li3Dy2HoSe6", "space_group": "C2/m", "property": "band gap", "method": {"name": "HSE06, without phonons or spin–orbit coupling", "program": "our DFT code", "known_error": "In our tests on six semiconductors with 4f electrons in the core, HSE06's gap was narrower than the measured one, mostly an edge of absorption, by 0.35 eV on average and by up to 0.6."}, "notes": ["HSE06's band edges were sought on its k-mesh, at points where the ground state's bands lie at or near their edges, and where its own levels pointed to a narrower gap. So a place that symmetry doesn't fix is usually taken from those bands, and is only rough.", "Real 4f levels can lie within the gap, and absorb light below it.", "Coordinates of k are in the reciprocal axes of the conventional cell.", "The remaining notes are on the crystal's structure and ground state.", "Dy and Ho are calculated as trivalent, with their 4f electrons held in the core, so those moments and levels are left out. Their PAW files are pslibrary's, regenerated with an added f projector that was set by agreement with VASP."], "structure": {"cell": {"a": 7.011, "b": 12.142, "c": 6.894, "beta": 109.82}, "sites": [["Li", "2a", 0, 0, 0], ["Li", "4g", 0, 0.334, 0], ["Dy", "4h", 0, 0.1667, 0.5], ["Ho", "2d", 0, 0.5, 0.5], ["Se", "4i", 0.2514, 0, 0.7508], ["Se", "8j", 0.2501, 0.1661, 0.2489]], "relaxed_in": "r²SCAN", "starting_structure": "a calculated one from the Alexandria database"}, "values": {"band_gap_eV": 2.36, "gap_type": "indirect", "valence_top_at": "near k = (0.12, 0.15, −0.03)", "conduction_bottom_at": "zone-boundary point k = (0, 1, 0)", "least_direct_gap_eV": 2.96, "least_direct_gap_at": "near k = (0.01, 0.75, 0)"}, "ground_state": {"method": "r²SCAN", "program": "our DFT code", "energy_above_hull_meV_per_atom": 0, "band_gap_eV": 1.97, "magnetic_order_without_4f_moments": "none"}, "run_times": {"this_property": ["Our DFT code, HSE06 single point with band energies (12 atoms, 36 k-points, bands at 3 k-points): 2.0 min on 16 vCPUs (Intel Xeon)."]}}